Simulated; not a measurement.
{"formula": "Y2Co2Al", "space_group": "Immm", "property": "magnetic ground state among collinear orders", "method": {"name": "r²SCAN", "program": "dft", "known_error": "On metals of V to Ni other than oxides and halides in our tests, it told rightly whether a magnet has a net moment or is an antiferromagnet in 82 of 96, made strong magnets' net moments 14% too large on average, and gave moments to 13 of 22 that have no magnetic order. Its competing phases and elements may have used any of our builds. Put on one zero, their energies agreed within 0.13 meV per atom in nine of ten, but about one magnetic run in fifty ended in another state."}, "notes": ["The moments are spins alone, and a site's is that within a sphere whose radius is about 0.4 of its atom's shortest bond.", "The polarisation is averaged over about 0.1 eV.", "Moments that are too large can reverse the polarisation's sign, as they do in iron.", "r²SCAN puts the magnetic metals Cr, Fe and Co too low in energy beside many of their compounds, so one that has been made can seem unstable, most of all where that element is among its competing phases.", "In our tests r²SCAN made most magnetic metals' net moments too large, a few by over half. A weak moment can be several times too large, and even a large one may not be real."], "caution": "Some of these results are doubtful; see the notes after them.", "structure": {"cell": {"a": 4.267, "b": 5.098, "c": 8.788}, "sites": [["Y", "4i", 0, 0, 0.3042], ["Co", "4g", 0, 0.2652, 0], ["Al", "2b", 0, 0.5, 0.5]], "relaxed_in": "r²SCAN", "starting_structure": "a calculated one, made by putting other elements into a structure from the Materials Project or the Crystallography Open Database and relaxing it with the learned potential PET-OMat"}, "values": {"magnetic_order": "ferromagnetic", "kind_of_order_is_decided_in_this_method": false, "net_moment_μB_per_formula_unit": 2.29, "magnetisation_T": 0.28, "site_moments_μB": {"Y": -0.1, "Co": 1.49}, "spin_polarisation_at_fermi_level_percent": 19, "list_of_orders": [{"order": "parallel spins", "energy_meV_per_magnetic_atom": 0}, {"order": "spins opposed in none of the Co–Co pairs at 2.39 Å, none at 2.70 Å, half at 4.27 Å and 1/3 at 4.89 Å", "energy_meV_per_magnetic_atom": 42}, {"order": "spins opposed in none of the Co–Co pairs at 2.39 Å, none at 2.70 Å, all at 4.27 Å and 2/3 at 4.89 Å", "energy_meV_per_magnetic_atom": 57}, {"order": "spins opposed in none of the Co–Co pairs at 2.39 Å, all at 2.70 Å, all at 4.27 Å and 2/3 at 4.89 Å", "energy_meV_per_magnetic_atom": 63}, {"order": "spins opposed in all of the Co–Co pairs at 2.39 Å, none at 2.70 Å, none at 4.27 Å and 2/3 at 4.89 Å (1.1 μB on Co)", "energy_meV_per_magnetic_atom": 179}]}, "ground_state": {"method": "r²SCAN", "program": "dft", "energy_above_hull_meV_per_atom": 8}, "notes_on_the_results": {"notes": ["By their coarse meshes of k-points, the list's energies can be several meV off.", "The magnetic order is undecided, since the lowest states are too close to rank with confidence. One of them has opposed spins and no net moment, and the values are for another.", "This is the lowest state found from 17 collinear starts. The list's distances and energies, per Co, are from rougher runs with fewer k-points, on the structure relaxed from parallel spins. With the two compared states relaxed and with the full k-points, the best other state (spins opposed in none of the pairs at 2.39 Å, all at 2.70 Å, all at 4.27 Å and 2/3 at 4.89 Å) lies 3.4 meV per Co higher. The best other state turns over less often than the simplest orders do, as with two layers up and two down, or unevenly, as with one spin in four. Against parallel spins, the lowest of the simplest lies at +46 meV per Co with the full k-points. The list leaves out further states, from +67 up.", "The best other state, which lay at +63 meV per Co in the rougher runs, has relaxed into a structure that differs from the ground state's by a strain of up to 4.6% and shifts of up to 0.12 Å. A start with parallel spins that is relaxed from there reaches no clearly lower form."]}}